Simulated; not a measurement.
{"formula": "Hf2In5", "space_group": "P4/mbm", "property": "optical response and colour of a metal", "method": {"name": "r²SCAN", "program": "dft", "known_error": "In our tests on 21 metals, its reflectance near 633 nm missed the measured one by 4 percentage points in the median, but by 19 to 28 in copper, TiN and AuAl₂, and in an earlier test by 38 in VN."}, "notes": ["The spectrum is that of independent particles, without local fields or spin–orbit coupling. The free electrons' damping isn't calculated, but taken as 0.1 eV. The transitions between bands are smeared by 0.1 eV, and their lifetimes, which would smooth peaks and dips, are left out.", "A reflectance is a flat surface's at normal incidence, and the colour is that of its mirror reflection in daylight. They and ε are means over polarisations. The film is free-standing and has that mean ε, and the sunlight is AM1.5G. The sphere is far smaller than the wavelength, and a value for a range is a mean over photon energy. The dip is the lowest clear local minimum from 390 to 750 nm, and its place is only rough.", "The lowest plasmon is taken as the first energy at which ε₁ rises through zero with an ε₂ under 2, or under 5 if that zero is sharp. The strongest peak of energy loss can lie far higher. Over 8 eV ε₁ often grazes zero, so the plasmon can be many eV wide, and another zero could have counted. Its energy hasn't been tested against measurement."], "values": {"unscreened_plasma_energy_of_free_electrons_eV": 3.4, "least_unscreened_plasma_energy_over_polarisations_eV": 2.25, "polarisation_of_plasmon_and_onset": "along c", "lowest_plasmon_eV": 13.33, "interband_onset_eV": null, "reflectance_percent": {"450 nm": 51, "550 nm": 55, "633 nm": 55, "650 nm": 56}, "permittivity_at_633_nm": {"ε1": 0.43, "ε2": 21}, "dip_in_reflectance": {"wavelength_nm": 440, "reflectance_percent": 51}, "interband_ε2": {"0.5 eV": 61, "0.75 eV": 40, "1 eV": 40, "1.25 eV": 31, "1.5 eV": 29, "2 eV": 21, "3 eV": 20, "5 eV": 9.5}, "colour_CIELAB": {"L*": 79, "a*": -2, "b*": 2, "C*": 3}, "sunlight_absorbed_by_an_opaque_piece_percent": 41, "daylight_through_a_10_nm_film_percent": 20, "width_of_hyperbolic_range_eV": 0.0, "absorption_of_a_small_sphere_in_water_um2_per_um3": {"400 to 700 nm": 13, "700 to 1350 nm": 4.7}, "mean_interband_ε2_from_800_to_2500_nm": 38}, "structure": {"cell": {"a": 10.319, "c": 3.056}, "sites": [["Hf", "4g", 0.18, 0.68, 0], ["In", "2c", 0, 0.5, 0.5], ["In", "8j", 0.0618, 0.2088, 0.5]], "relaxed_in": "r²SCAN", "starting_structure": "a calculated one from the Materials Project"}, "ground_state": {"method": "r²SCAN", "program": "dft", "energy_above_hull_meV_per_atom": 0, "magnetic_order": "none"}, "notes_on_the_results": {"notes": ["The free electrons' plasma energy is 3.40 eV (2.2 across c and 5.0 along c). The plasmon is given for light polarised along c, where the crystal conducts best. That polarisation's ε₁ first rises through zero at 1.23 eV, but with an ε₂ of 17 that is too damped to count as a plasmon. The lowest zero that is sharp, or has little loss, is the plasmon at 13.33 eV.", "For light polarised along c, the ε₂ of the transitions between bands is already over 1 at 0.3 eV, the lowest energy that is looked at, so no onset is given. A clear window, in which it stays under 1 just above the plasmon, is looked for only where the plasmon lies under 5 eV.", "At 633 nm, by axis, ε is −2.7 + 20i across c and 6.6 + 25i along c. Depending on the polarisation, it reflects 56% across c and 54% along c, a contrast of 3 points by the unrounded values.", "The absorption of a small sphere of it in water has no strong, clear peak between 0.5 and 5 eV, but rises to 56 μm² per μm³ by 5 eV. The sphere's plasmon needs ε₁ near −3.5 and a small ε₂.", "From 0.37 eV to 1.22 eV, ε₁ is negative for one polarisation and positive for another, and that is the widest of several such stretches. But to count as hyperbolic it has to be larger in size than ε₂ in both, and no such range is 0.05 eV wide. Within that stretch it comes nearest at 0.72 eV, where ε is 28 + 44i across c and −52 + 37i along c."]}, "run_times": {"this_property": ["r²SCAN single point with independent-particle optics (14 atoms, 180 k-points, 111 empty bands): 55 min on 4 vCPUs (AMD EPYC)."]}}